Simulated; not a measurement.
{"formula": "KZn(BH4)Cl2", "space_group": "P2_1/m", "property": "phonon spectrum", "method": {"name": "harmonic phonons by finite displacements in r²SCAN", "program": "Our DFT code for the forces and phonopy 4.13 for the interpolation, with our own scripts for the force constants and sums", "known_error": "In our tests of r²SCAN, 11 of 136 crystals with a measured structure had an imaginary mode, and in 7 crystals whose lowest mode was at 20i to 73i cm⁻¹, VASP's lay within 9 cm⁻¹ of it."}, "notes": ["The force constants are from frozen waves at 8 distinct wavevectors, on a superlattice that is at least 12 Å across.", "The LO–TO splitting is from Born charges and ε∞ found by perturbation theory in our DFT code with r²SCAN.", "The zone's boundary is listed only where a wave doubles the cell.", "The dispersion's lines are in the reciprocal axes of the conventional cell, and run from Γ up to the wave that doubles the primitive cell. A point with * is interpolated, which is least sure for the lowest branches, and can make a real mode imaginary. At ζ = 0 the longitudinal modes have their shift for that direction.", "A negative frequency is an imaginary one.", "Wavevectors q are in the reciprocal axes of the conventional cell.", "The remaining notes are on the crystal's structure and ground state.", "The gap in r²SCAN is typically 20 to 30% too narrow, by our tests."], "caution": "Some of these results are doubtful; see the notes after them.", "values": {"has_imaginary_modes": true, "most_imaginary_frequency_cm-1": -69, "most_imaginary_at": "Γ", "highest_frequency_cm-1": 2561, "optical_frequencies_at_gamma_cm-1": [-69, -46, 35, 52, 57, 60, 69, 70, 89, 94, 109, 111, 128, 128, 130, 135, 136, 142, 159, 163, 172, 174, 187, 294, 307, 311, 317, 387, 388, 442, 448, 560, 562, 977, 978, 1152, 1155, 1173, 1174, 1226, 1227, 1417, 1418, 2191, 2195, 2219, 2219, 2488, 2490, 2554, 2561], "frequencies_at_zone_boundary_cm-1": {"q = (1/2, 0, 1/2)": [-69, -43, -17, 37, 38, 43, 48, 68, 68, 77, 79, 80, 90, 100, 104, 120, 122, 128, 138, 143, 143, 154, 171, 179, 186, 187, 295, 312, 319, 320, 389, 393, 442, 450, 559, 563, 977, 978, 1152, 1155, 1172, 1178, 1226, 1227, 1417, 1418, 2192, 2196, 2218, 2219, 2488, 2492, 2559, 2559], "q = (1/2, 0, 0)": [-68, -43, 14, 44, 46, 54, 55, 69, 72, 73, 77, 85, 90, 98, 108, 117, 119, 120, 137, 138, 148, 152, 172, 178, 183, 187, 296, 308, 319, 320, 390, 393, 445, 450, 560, 562, 977, 978, 1152, 1155, 1175, 1175, 1226, 1227, 1418, 1418, 2194, 2194, 2218, 2219, 2489, 2490, 2559, 2560], "q = (0, 0, 1/2)": [-65, -46, 19, 20, 45, 52, 53, 54, 69, 74, 79, 81, 87, 97, 111, 117, 123, 124, 140, 142, 159, 160, 164, 171, 176, 186, 294, 310, 317, 321, 388, 390, 450, 457, 561, 561, 977, 978, 1152, 1155, 1174, 1180, 1226, 1227, 1417, 1420, 2195, 2199, 2218, 2220, 2489, 2495, 2555, 2561], "q = (1/2, 1/2, 0)": [2, 2, 33, 33, 54, 54, 73, 73, 80, 80, 83, 83, 104, 104, 116, 116, 122, 122, 140, 140, 149, 149, 162, 162, 180, 180, 303, 303, 316, 316, 391, 391, 444, 444, 561, 561, 977, 977, 1154, 1154, 1174, 1174, 1227, 1227, 1417, 1417, 2193, 2193, 2220, 2220, 2489, 2489, 2558, 2558], "q = (1/2, 1/2, 1/2)": [9, 9, 39, 39, 47, 47, 59, 59, 75, 75, 87, 87, 111, 111, 114, 114, 128, 128, 136, 136, 147, 147, 164, 164, 183, 183, 304, 304, 315, 315, 391, 391, 444, 444, 561, 561, 977, 977, 1154, 1154, 1174, 1174, 1227, 1227, 1417, 1417, 2193, 2193, 2220, 2220, 2489, 2489, 2558, 2558], "q = (0, 1/2, 0)": [23, 23, 35, 35, 43, 43, 57, 57, 74, 74, 94, 94, 106, 106, 118, 118, 131, 131, 137, 137, 158, 158, 163, 163, 174, 174, 302, 302, 313, 313, 388, 388, 444, 444, 561, 561, 977, 977, 1154, 1154, 1173, 1173, 1227, 1227, 1417, 1417, 2193, 2193, 2221, 2221, 2488, 2488, 2557, 2557], "q = (0, 1/2, 1/2)": [25, 25, 41, 41, 52, 52, 64, 64, 79, 79, 90, 90, 99, 99, 118, 118, 123, 123, 142, 142, 152, 152, 163, 163, 175, 175, 304, 304, 313, 313, 388, 388, 446, 446, 561, 561, 977, 977, 1154, 1154, 1174, 1174, 1227, 1227, 1417, 1417, 2193, 2193, 2221, 2221, 2489, 2489, 2557, 2557]}, "dispersion_cm-1": {"(ζ, 0, 0)": {"ζ = 0": [-69, -46, 0, 0, 0, 35, 53, 57, 60, 70, 72, 95, 104, 109, 111, 128, 128, 131, 135, 141, 142, 159, 163, 174, 185, 187, 294, 307, 317, 324, 387, 390, 448, 451, 560, 562, 977, 978, 1152, 1155, 1174, 1177, 1226, 1227, 1417, 1418, 2194, 2195, 2219, 2219, 2490, 2491, 2557, 2561], "ζ = 1/4*": [-69, -44, 11, 28, 39, 40, 59, 59, 60, 72, 78, 92, 99, 99, 113, 116, 123, 130, 136, 140, 146, 154, 168, 176, 184, 187, 295, 308, 317, 323, 389, 391, 447, 450, 560, 562, 977, 978, 1152, 1155, 1174, 1176, 1226, 1227, 1417, 1418, 2194, 2195, 2219, 2219, 2489, 2491, 2558, 2560], "ζ = 1/2": [-68, -43, 14, 44, 46, 54, 55, 69, 72, 73, 77, 85, 90, 98, 108, 117, 119, 120, 137, 138, 148, 152, 172, 178, 183, 187, 296, 308, 319, 320, 390, 393, 445, 450, 560, 562, 977, 978, 1152, 1155, 1175, 1175, 1226, 1227, 1418, 1418, 2194, 2194, 2218, 2219, 2489, 2490, 2559, 2560]}, "(0, ζ, 0)": {"ζ = 0": [-46, 0, 0, 0, 24, 53, 57, 60, 69, 70, 77, 89, 95, 109, 117, 128, 128, 129, 136, 142, 158, 163, 168, 172, 174, 187, 294, 307, 311, 317, 387, 388, 442, 448, 560, 562, 977, 978, 1152, 1155, 1173, 1174, 1227, 1227, 1417, 1417, 2191, 2195, 2219, 2224, 2489, 2490, 2554, 2561], "ζ = 1/4*": [-29, 15, 19, 20, 50, 53, 59, 60, 67, 69, 80, 89, 100, 112, 115, 122, 129, 132, 134, 141, 159, 162, 162, 173, 174, 178, 297, 306, 312, 316, 387, 388, 442, 447, 560, 562, 977, 977, 1153, 1155, 1173, 1174, 1227, 1227, 1417, 1417, 2192, 2194, 2220, 2223, 2488, 2489, 2555, 2560], "ζ = 1/2": [23, 23, 35, 35, 43, 43, 57, 57, 74, 74, 94, 94, 106, 106, 118, 118, 131, 131, 137, 137, 158, 158, 163, 163, 174, 174, 302, 302, 313, 313, 388, 388, 444, 444, 561, 561, 977, 977, 1154, 1154, 1173, 1173, 1227, 1227, 1417, 1417, 2193, 2193, 2221, 2221, 2488, 2488, 2557, 2557]}, "(0, 0, ζ)": {"ζ = 0": [-69, -46, 0, 0, 0, 35, 53, 57, 60, 70, 70, 89, 95, 109, 111, 128, 128, 130, 135, 142, 152, 159, 163, 174, 176, 187, 294, 310, 317, 320, 387, 390, 448, 458, 560, 562, 977, 978, 1152, 1155, 1174, 1180, 1226, 1227, 1417, 1420, 2195, 2199, 2219, 2219, 2490, 2495, 2555, 2561], "ζ = 1/4*": [-67, -46, 13, 14, 37, 40, 52, 56, 63, 70, 76, 88, 92, 96, 119, 120, 126, 128, 137, 139, 158, 159, 163, 172, 176, 186, 294, 310, 317, 320, 387, 390, 449, 457, 560, 562, 977, 978, 1152, 1155, 1174, 1181, 1226, 1227, 1417, 1420, 2195, 2199, 2218, 2219, 2489, 2495, 2555, 2561], "ζ = 1/2": [-65, -46, 19, 20, 45, 52, 53, 54, 69, 74, 79, 81, 87, 97, 111, 117, 123, 124, 140, 142, 159, 160, 164, 171, 176, 186, 294, 310, 317, 321, 388, 390, 450, 457, 561, 561, 977, 978, 1152, 1155, 1174, 1180, 1226, 1227, 1417, 1420, 2195, 2199, 2218, 2220, 2489, 2495, 2555, 2561]}}, "density_of_states": {"bin_width_cm-1": 200, "percent_of_modes": [46, 11, 7, 0, 4, 7, 4, 4, 0, 0, 4, 4, 7], "percent_imaginary": 2.5}, "mean_frequency_cm-1": null, "zero_point_energy_meV_per_atom": null, "vibrational_entropy_J_per_K_mol_atoms": null, "isochoric_heat_capacity_J_per_K_mol_atoms": null}, "structure": {"cell": {"a": 6.414, "b": 6.007, "c": 8.331, "beta": 103.99}, "sites": [["K", "2e", 0.0031, 0.25, 0.2756], ["Zn", "2e", 0.4917, 0.25, 0.6681], ["B", "2e", 0.7196, 0.25, 0.9087], ["H", "2e", 0.6386, 0.25, 0.0247], ["H", "2e", 0.9125, 0.25, 0.9356], ["H", "4f", 0.3414, 0.5761, 0.1722], ["Cl", "2e", 0.1441, 0.25, 0.6645], ["Cl", "2e", 0.5571, 0.25, 0.4162]], "relaxed_in": "r²SCAN", "starting_structure": "a calculated one from the Materials Project"}, "ground_state": {"method": "r²SCAN", "program": "our DFT code", "energy_above_hull_meV_per_atom": 25, "magnetic_order": "none"}, "notes_on_the_results": {"notes": ["There are imaginary modes at 4 of the 8 wavevectors that were calculated. The lowest calculated mode is 69i cm⁻¹ at Γ. It has 51% of its kinetic energy on Cl and 40% on Zn, and moves the atoms mostly along b. H moves furthest. So the crystal would distort at 0 K, unless zero-point motion prevents it. Heat can make such a structure stable, which harmonic phonons can't show.", "The optical frequencies at Γ are without the shift of the longitudinal modes, which takes none above the highest.", "The sums over the modes don't count as values, since they need every mode to be real. With every imaginary mode, which is 2.5% of all, taken as a real one of the same size, the sums over the zone give a mean frequency of 694 cm⁻¹, a zero-point energy of 129.0 meV per atom, and at 298 K an entropy of 25.5 and a heat capacity of 15.7 J/(K·mol of atoms). The lowest gap in the spectrum runs from 189 to 294 cm⁻¹."]}, "run_times": {"this_property": ["Our DFT code, r²SCAN single point, 35 runs (18 atoms, 48 k-points): 12 to 26 s each on 4 vCPUs (AMD EPYC), summing to 12 min.", "Our DFT code, r²SCAN single point, 107 runs (36 atoms, 24 k-points): 8 to 19 s each on 16 vCPUs (AMD EPYC), summing to 22 min.", "Our DFT code, r²SCAN DFPT permittivity and Born charges with their ground state (18 atoms, 36 k-points, further k-points of its own for the field's response): 12 s on 16 vCPUs (AMD EPYC).", "phonopy, phonon spectrum and thermal properties from given force constants (18 atoms): 5 s on 4 vCPUs (AMD EPYC).", "phonopy, phonon density of states from given force constants (18 atoms): 3 s on 4 vCPUs (AMD EPYC).", "phonopy, phonon dispersion from given force constants (18 atoms): 2 s on 4 vCPUs (AMD EPYC).", "Together these used 6.7 vCPU-hours."]}}